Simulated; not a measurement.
{"formula": "Sr2YAg5S6", "space_group": "C2/m", "property": "point defect", "of": {"defect": "Zr on Y's site"}, "method": {"name": "HSE06 supercell at one k-point, with the atoms held where r²SCAN left them after a search in PBEsol, and corrected for its size", "program": "VASP 6.6.1, with our DFT code for the band gap and the permittivities, and pydefect 0.10.1 for the correction"}, "notes": ["Charges from +1 to −1 were calculated, in a supercell of 70 atoms whose images lie 11.2 Å apart. There, at one mean-value k-point, away from Γ, VASP relaxed ten defect structures with PBEsol, and then, with r²SCAN, the best at each charge that the defect held. A relaxation stops, often at its first step in the second functional, once it is predicted to gain under 4 meV more in the first or 8 meV in the second, and that gain is counted. One that runs out of steps may have up to 50 meV left. The size correction (after Kumagai and Oba) uses a static permittivity of 13.9 to 15.1 by axis.", "VASP then ran HSE06 on four of the defect's structures and on the perfect cell, with the atoms held. Those are the states that were stable in r²SCAN or might become so, with any other spin that lay lowest in PBEsol but that neither of the two could hold, and the hybrid hasn't tested any other charge. The valence-band top is the perfect cell's highest level, moved by r²SCAN's step from its k-point to the true top, and the gap of 2.3 eV is HSE06's by our DFT code.", "Only the nearest neighbours are listed, so longer bonds may be left out.", "The remaining notes are on the crystal's structure and ground state.", "r²SCAN puts Cu's and Ag's filled d levels too high, so such a compound's gap is typically 0.6 to 1.1 eV too narrow, and can close."], "caution": "Some of these results are doubtful; see the notes after them.", "values": {"host_band_gap_eV": 2.29, "stable_charges": [1, 0], "further_charges_may_be_stable": true, "transition_levels": [{"charges": "+1/0", "above_valence_band_eV": 1.67, "below_conduction_band_eV": 0.63}]}, "structure": {"cell": {"a": 13.724, "b": 4.048, "c": 11.226, "beta": 96.6}, "sites": [["Ag", "2a", 0, 0, 0], ["Ag", "4i", 0.0122, 0, 0.2509], ["Ag", "4i", 0.3479, 0, 0.0415], ["Sr", "4i", 0.2568, 0, 0.6953], ["Y", "2d", 0, 0.5, 0.5], ["S", "4i", 0.1289, 0, 0.4504], ["S", "4i", 0.1579, 0, 0.1135], ["S", "4i", 0.3998, 0, 0.271]], "relaxed_in": "r²SCAN", "starting_structure": "a calculated one, made by putting other elements into a structure from the Materials Project or the Crystallography Open Database and relaxing it with the learned potential PET-OMat"}, "ground_state": {"method": "r²SCAN", "program": "our DFT code", "energy_above_hull_meV_per_atom": 0, "magnetic_order": "none"}, "notes_on_the_results": {"notes": ["As the Fermi level rises through the gap, the defect's charge goes from +1 to 0. (+1/0) lies 1.67 eV above the valence-band top and 0.63 eV below the conduction-band bottom. No negative state was found to be stable in the gap (but no starting structure put a second electron into the first one's distortion).", "Counting from the valence-band top, the study from r²SCAN's energies, in the same gap, has (+1/0) at 1.56 eV. That study's energy at a charge of 0 isn't plain r²SCAN's, whose self-interaction tends to spread a carrier. The trapped electron's energy is taken from its orbital, as calculated in the same structure without that carrier.", "At a charge of +1, it has 6 S at 2.64 Å, where Y had 6 S at 2.78 Å. At a charge of 0, with one unpaired electron and 87% of the atoms' spin on one Zr, it has 6 S at 2.65 to 2.72 Å, where Y had 6 S at 2.78 Å.", "With self-interaction taken out, the study in r²SCAN traps an electron 0.73 eV from the conduction-band bottom, at a charge of 0. Methods can differ by half an eV or more on such a carrier, even on one structure.", "Where Zr has a partly filled d or f shell, its levels are less sure, since its structures and spins come from semilocal functionals, and a hybrid too can misplace such a shell. At a charge of −1 the extra electrons spread widely from each of the search's usual starting structures that settled in PBEsol, whose conduction band lies too low. So four distorted starting structures were relaxed again at a k-point where that band lies 0.21 eV higher. The lowest structure that kept those electrons localised was relaxed in r²SCAN at the usual k-point, and kept them there too."], "on_the_method": {"known_error": "Twenty donors' levels were 0.13 eV from measured ones on average, but the eight deeper than 0.1 eV were 0.3 off and the worst 1.2."}}, "run_times": {"this_property": ["Our DFT code, r²SCAN single point (14 atoms, 36 k-points): 16 s on 4 vCPUs (Intel Xeon Platinum 8488C).", "Our DFT code, HSE06 single point with band energies (14 atoms, 36 k-points, bands at 2 k-points): 69 s on 16 vCPUs (AMD EPYC).", "Our DFT code, r²SCAN single point with band energies (14 atoms, 96 k-points, bands at 4 k-points): 42 s on 4 vCPUs (Intel Xeon).", "Our DFT code, r²SCAN DFPT Γ-point phonons, permittivity and Born charges with their ground state (14 atoms, 60 k-points, further k-points of its own for the field's response): 82 s on 16 vCPUs (AMD EPYC).", "pydefect, finite-size charge corrections, 19 runs: 1 to 5 s each on 4 vCPUs (AMD EPYC), summing to 48 s.", "Its runs, timed or not, include those on the perfect crystal, and the semilocal search for the defect's structures."]}}